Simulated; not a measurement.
{"formula": "C10H21NO7Zn", "space_group": "P-1", "property": "relaxed structure and formation energy", "method": {"name": "r²SCAN+rVV10", "program": "dft", "known_error": "On molecular and organic crystals with hydrogen in our tests, none with a Hubbard U, it put 14 formation energies 0.1 eV per atom below their measured enthalpies, and made volumes 5% too small, on average. Its competing phases and elements may have used any of our builds. Put on one zero, their energies agreed within 0.13 meV per atom in nine of ten, but about one magnetic run in fifty ended in another state."}, "notes": ["The hull is built from a list of measured and predicted phases of these elements, in the same method. Most of those were relaxed by a learned potential and then loosely by DFT, which in a few left the potential's cell as it was.", "The formation energy leaves out zero-point energy, which matters with so much hydrogen.", "The cohesive energy is relative to free atoms, and not to free molecules.", "An organic compound can lie far above the hull and still keep, since its bonds change only over high barriers.", "The groups are judged by their atoms' distances, and leave out bonds to metals.", "A label such as H1 counts that element's sites, in the structure's order.", "The formation energy is relative to N₂ molecules, H₂ molecules, hcp Zn, graphite and O₂ molecules.", "Our list of phases has no other structure of this formula, so none was compared.", "In a crystal of molecules, the gap in r²SCAN+rVV10 was typically 35 to 45% narrower than by G₀W₀ in our tests."], "values": {"formation_energy_eV_per_atom": -0.521, "energy_above_hull_meV_per_atom": 129, "cohesive_energy_eV_per_atom": 4.34, "band_gap_eV": 5.28, "gap_is_direct": false, "least_direct_gap_eV": 5.35, "density_g_per_cm3": 1.74, "volume_Å3_per_atom": 7.92, "magnetic_order": "none", "covalent_groups_of_non_metals_per_formula_unit": {"C6H15NO3": 1, "C2H3O2": 2}, "dimensions_of_bonding": 0, "is_polar": false, "nearest_neighbours_Å": {"H–O": 0.99, "H–C": 1.09, "C–O": 1.25, "N–C": 1.47, "Zn–O": 1.96}, "neighbours": {"N": "3 C (1 at 1.47 and 2 at 1.48 Å) and 1 Zn at 2.10 Å", "H1, H2, H3, H4, H5, H6, H7, H8, H9, H10, H11, H13, H14, H16, H17, H18, H19 and H20": "1 C at 1.09 to 1.10 Å", "H12, H15 and H21": "1 O at 0.99 to 1.01 Å, facing 1 O at 1.56 to 1.69 Å (O–H···O 173 to 174°)", "Zn": "4 O at 1.96 to 2.15 Å and 1 N at 2.10 Å", "C1, C3 and C6": "2 H at 1.09 to 1.10 Å (107 to 109° apart), 1 N at 1.47 to 1.48 Å and 1 C at 1.52 to 1.53 Å (N–C–C 110 to 116°)", "C2 and C10": "3 H at 1.09 to 1.10 Å and 1 C at 1.50 Å", "C4, C5 and C7": "2 H at 1.09 to 1.10 Å (108° apart), 1 O at 1.42 to 1.43 Å and 1 C at 1.52 to 1.53 Å (O–C–C 109 to 110°)", "C8 and C9": "2 O at 1.25 to 1.28 Å (121 to 122° apart) and 1 C at 1.50 Å", "O1 and O2": "1 H at 1.01 Å, 1 C at 1.43 Å and 1 Zn at 2.13 to 2.15 Å (C–O–Zn 112 to 113°)", "O3 and O4": "1 C at 1.27 to 1.28 Å and 1 Zn at 1.96 to 1.97 Å (C–O–Zn 112 to 130°)", "O5 and O7": "1 C at 1.25 to 1.26 Å", "O6": "1 H at 0.99 Å and 1 C at 1.42 Å"}, "lowest_mixture_of_other_formulas": [{"formula": "H2O", "space_group": "R-3", "share_of_atoms": 0.375, "formation_energy_eV_per_atom": -1.067, "structure_is_from": "the Materials Project"}, {"formula": "C", "share_of_atoms": 0.212}, {"formula": "CH4", "space_group": "I-43m", "share_of_atoms": 0.188, "formation_energy_eV_per_atom": -0.258, "structure_is_from": "the Materials Project"}, {"formula": "NH3·H2O", "space_group": "Pbca", "share_of_atoms": 0.175, "formation_energy_eV_per_atom": -0.675}, {"formula": "ZnO", "space_group": "P6_3mc", "share_of_atoms": 0.05, "formation_energy_eV_per_atom": -1.665, "structure_is_from": "the Materials Project"}], "energy_above_that_mixture_meV_per_atom": 129}, "structure": {"cell": {"a": 5.983, "b": 10.358, "c": 10.938, "alpha": 73.17, "beta": 77.8, "gamma": 84.89}, "sites": [["N", "2i", 0.0265, 0.168, 0.1636], ["H", "2i", 0.061, 0.4474, 0.6962], ["H", "2i", 0.1142, 0.5913, 0.4002], ["H", "2i", 0.0633, 0.9546, 0.1879], ["H", "2i", 0.0856, 0.6059, 0.0368], ["H", "2i", 0.1436, 0.9897, 0.6936], ["H", "2i", 0.1124, 0.6985, 0.2436], ["H", "2i", 0.1525, 0.1712, 0.8932], ["H", "2i", 0.1674, 0.9071, 0.4066], ["H", "2i", 0.1872, 0.8446, 0.9674], ["H", "2i", 0.2395, 0.3129, 0.0246], ["H", "2i", 0.2718, 0.0266, -0.0057], ["H", "2i", 0.3014, 0.5282, 0.8238], ["H", "2i", 0.2332, 0.2636, 0.5404], ["H", "2i", 0.3246, 0.8308, 0.8106], ["H", "2i", 0.3292, 0.1289, 0.4074], ["H", "2i", 0.3761, 0.0007, 0.2789], ["H", "2i", 0.3797, 0.617, 0.9627], ["H", "2i", 0.3821, 0.1758, 0.1161], ["H", "2i", 0.4206, 0.2461, 0.6506], ["H", "2i", 0.3836, 0.405, 0.5416], ["H", "2i", 0.4888, 0.7387, 0.1594], ["Zn", "2i", 0.0047, 0.2847, 0.2937], ["C", "2i", 0.0274, 0.027, 0.2458], ["C", "2i", 0.1021, 0.593, 0.3012], ["C", "2i", 0.1826, 0.7958, 0.8916], ["C", "2i", 0.2009, 0.0041, 0.3336], ["C", "2i", 0.206, 0.6438, 0.9452], ["C", "2i", 0.2393, 0.2033, 0.0652], ["C", "2i", 0.2812, 0.136, 0.9549], ["C", "2i", 0.3026, 0.5124, 0.2502], ["C", "2i", 0.4071, 0.7392, 0.5427], ["C", "2i", 0.3934, 0.2969, 0.5519], ["O", "2i", 0.1607, 0.5809, 0.8532], ["O", "2i", 0.1741, 0.1098, 0.3959], ["O", "2i", 0.2246, 0.6732, 0.5655], ["O", "2i", 0.2811, 0.3918, 0.2507], ["O", "2i", 0.4191, 0.8323, 0.5924], ["O", "2i", 0.5045, 0.1627, 0.8793], ["O", "2i", 0.4941, 0.568, 0.2101]], "relaxed_in": "r²SCAN+rVV10", "before_relaxation": {"source": "a measured one from the Crystallography Open Database", "space_group": "P-1", "cell": {"a": 6.09, "b": 10.478, "c": 11.409, "alpha": 73.69, "beta": 77.26, "gamma": 85.4}, "sites": [["N", "2i", 0.0215, 0.1718, 0.1678], ["H", "2i", 0.0121, 0.3925, 0.7495], ["H", "2i", 0.0439, 0.554, 0.3837], ["H", "2i", 0.0476, 0.973, 0.1953], ["H", "2i", 0.0975, 0.6135, 0.0145], ["H", "2i", 0.1303, 0.9845, 0.6993], ["H", "2i", 0.155, 0.6844, 0.2916], ["H", "2i", 0.1619, 0.1682, 0.9136], ["H", "2i", 0.1726, 0.9283, 0.3887], ["H", "2i", 0.1753, 0.8358, 0.9521], ["H", "2i", 0.231, 0.2995, 0.0321], ["H", "2i", 0.2529, 0.0409, 0.001], ["H", "2i", 0.262, 0.537, 0.825], ["H", "2i", 0.2822, 0.3239, 0.5155], ["H", "2i", 0.3156, 0.8264, 0.8215], ["H", "2i", 0.325, 0.138, 0.366], ["H", "2i", 0.3425, 0.0141, 0.2745], ["H", "2i", 0.356, 0.6203, 0.9535], ["H", "2i", 0.3584, 0.1831, 0.1109], ["H", "2i", 0.3699, 0.2127, 0.6197], ["H", "2i", 0.4567, 0.3583, 0.5841], ["H", "2i", 0.4978, 0.7616, 0.1408], ["Zn", "2i", 0.0002, 0.291, 0.2914], ["C", "2i", 0.0177, 0.0341, 0.2473], ["C", "2i", 0.1035, 0.5981, 0.2978], ["C", "2i", 0.1839, 0.7936, 0.8856], ["C", "2i", 0.193, 0.0136, 0.3265], ["C", "2i", 0.2064, 0.6436, 0.9368], ["C", "2i", 0.2314, 0.2042, 0.0698], ["C", "2i", 0.2727, 0.1358, 0.9651], ["C", "2i", 0.2978, 0.5169, 0.2466], ["C", "2i", 0.4013, 0.7409, 0.5438], ["C", "2i", 0.41, 0.2914, 0.5525], ["O", "2i", 0.1682, 0.5814, 0.8477], ["O", "2i", 0.1708, 0.1179, 0.3865], ["O", "2i", 0.2166, 0.6762, 0.5671], ["O", "2i", 0.2702, 0.4011, 0.2453], ["O", "2i", 0.4247, 0.8241, 0.5968], ["O", "2i", 0.4858, 0.1583, 0.8911], ["O", "2i", 0.4862, 0.5704, 0.206]]}}, "measured": ["The calculation began from the structure of COD 7208051 (Conterosito et al., CrystEngComm, 2012, doi:10.1039/c2ce06468e)."], "notes_on_the_results": {"notes": ["DFT reaches this structure both by itself and after a learned potential has taken the relaxation's first steps. No distortion of lower symmetry was looked for, except any that an order of spins or orbitals brings, so the crystal may be unstable against one.", "Its volume ends 7% smaller than in the measured structure from which it began. The calculation leaves out thermal and zero-point expansion.", "The strongest bonds, judged by their lengths, form separate ZnC₁₀O₇NH₂₁ groups, and the shortest contact between those is H–O at 1.56 Å. Between atoms other than H it is O–O at 2.56 Å.", "No moments survive from a start with parallel spins.", "The band gap is indirect, from Γ to the zone-boundary point k = (0.5, 0.5, 0). The least direct gap lies at a point near k = (−0.3, 0.26, 0.15). Here k is in the reciprocal axes of the conventional cell."]}, "run_times": {"relaxation_and_ground_state": ["The learned potential PET-MAD, first guess at the structure, which DFT may not use (80 atoms): 92 s on 4 vCPUs (Intel Xeon).", "r²SCAN+rVV10 single point, 2 runs (80 atoms, 16 k-points, spin-polarised): 12 to 13 s each on 16 vCPUs (AMD EPYC).", "r²SCAN+rVV10 relaxation, 4 runs (80 atoms): from 32 s (16 k-points, 13 steps) to 61 s (16 k-points, 15 steps) on 16 vCPUs, summing to 2.8 min.", "r²SCAN+rVV10 single point with band energies, 2 runs (80 atoms, 16 k-points): 25 s (bands at 81 k-points) and 44 s (bands at 44 k-points) on 16 vCPUs.", "Together these used 76 vCPU-minutes."]}}